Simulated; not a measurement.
{"formula": "BiAl2S4", "space_group": "P4/nnc", "property": "Seebeck coefficient against doping and temperature", "of": {"carriers": "electrons"}, "method": {"name": "Boltzmann equation at a constant relaxation time, on r²SCAN's bands with spin–orbit coupling", "program": "The DFT code and BoltzTraP2 26.3.1", "known_error": "In our only tests with gaps over 1 eV in r²SCAN, on three oxides and TiCoSb, whose gaps reach 2.2 eV, it fell short of all 14 measured coefficients, typically by a third. Our checks add no k-points between the lines that a note describes, so a value can occasionally be off by several times what they show, above all where many bands cross near an edge, as in a supercell."}, "notes": ["Each mass is that of one parabolic band with as many electrons and the same conductivity or Seebeck coefficient.", "The values without an axis are for grains of all orientations side by side.", "While one sign of carrier conducts, the coefficient depends on how the relaxation time changes with energy, and not on its length. The second set of values has scattering in proportion to the density of states, which in doped crystals missed measurements by more, nearly always falling short, and sometimes had the wrong sign.", "The highest power factor is sought among the dopings of 10¹⁷ to 10²¹ per cm³ that give the coefficient the carriers' own sign, and leave the Fermi level within 0.5 eV of the gap.", "Doping only moves the Fermi level in the static crystal's bands, which is crude at 10²¹ per cm³. Phonon drag and polarons are left out, and whether the crystal can be so doped or so heated isn't calculated.", "The remaining notes are on the crystal's structure and ground state.", "Without spin–orbit coupling, the gap in r²SCAN of a compound of Pb, Bi or Po can be far wider than the real one, as it is in PbTe and Bi₂Te₃.", "With spin–orbit coupling a gap in r²SCAN is usually too narrow, so it needn't be nearer the real one than the gap without."], "values": {"net_doping_per_cm3": [1e+18, 1e+19, 1e+20, 1e+21], "seebeck_coefficient_microvolt_per_K": {"300 K": [-639, -440, -240, -49], "600 K": [-683, -484, -285, -79], "900 K": [-703, -504, -305, -96]}, "seebeck_coefficient_with_scattering_by_density_of_states_microvolt_per_K": {"300 K": [-620, -421, -220, -13], "600 K": [-657, -459, -258, -47], "900 K": [-680, -482, -282, -70]}, "seebeck_coefficient_by_axis_microvolt_per_K": {"a": {"300 K": [-646, -448, -248, -52], "600 K": [-687, -488, -289, -80], "900 K": [-705, -506, -307, -96]}, "c": {"300 K": [-624, -426, -225, -42], "600 K": [-673, -475, -276, -77], "900 K": [-698, -500, -301, -95]}}, "conductivity_over_relaxation_time_1e18_per_ohm_m_s": {"300 K": [0.0088, 0.088, 0.88, 7.0], "600 K": [0.0067, 0.067, 0.66, 4.8], "900 K": [0.0047, 0.047, 0.46, 3.4]}, "conductivity_over_relaxation_time_by_axis_1e18_per_ohm_m_s": {"a": {"300 K": [0.0087, 0.087, 0.89, 7.7], "600 K": [0.007, 0.07, 0.69, 5.2], "900 K": [0.005, 0.05, 0.48, 3.6]}, "c": {"300 K": [0.0088, 0.088, 0.87, 5.5], "600 K": [0.0061, 0.061, 0.59, 4.0], "900 K": [0.0041, 0.041, 0.4, 2.9]}}, "undoped_seebeck_coefficient_microvolt_per_K": {"900 K": 384}, "undoped_seebeck_coefficient_with_scattering_by_density_of_states_microvolt_per_K": {"900 K": 352}, "undoped_seebeck_coefficient_by_axis_microvolt_per_K": {"a": {"900 K": 217}, "c": {"900 K": 628}}, "undoped_conductivity_over_relaxation_time_1e18_per_ohm_m_s": {"900 K": 2.8e-05}, "undoped_conductivity_over_relaxation_time_by_axis_1e18_per_ohm_m_s": {"a": {"900 K": 2.5e-05}, "c": {"900 K": 3.4e-05}}, "undoped_carriers_of_each_sign_per_cm3": {"900 K": 2100000000000000.0}, "fermi_level_above_the_conduction_band_bottom_eV": {"300 K": [-0.14, -0.08, -0.01, 0.1], "600 K": [-0.32, -0.2, -0.08, 0.07], "900 K": [-0.53, -0.35, -0.17, 0.04]}, "conductivity_mass_in_electron_masses": {"300 K": [3.2, 3.2, 3.2, 4.0], "600 K": [4.2, 4.2, 4.3, 5.9], "900 K": [6.0, 6.0, 6.2, 8.3]}, "seebeck_mass_in_electron_masses": {"300 K": [3.1, 3.1, 2.9, 1.7], "600 K": [2.2, 2.2, 2.1, 1.4], "900 K": [1.7, 1.7, 1.6, 1.1]}, "highest_power_factor_over_relaxation_time_1e10_W_per_m_K2_s": {"300 K": 5.7, "600 K": 6.6, "900 K": 5.6}, "doping_at_that_power_factor_per_cm3": {"300 K": 2e+20, "600 K": 3e+20, "900 K": 3e+20}, "seebeck_coefficient_at_that_power_factor_microvolt_per_K": {"300 K": -177, "600 K": -194, "900 K": -200}, "gap_of_these_bands_eV": 2.01}, "structure": {"origin_choice": 2, "cell": {"a": 7.621, "c": 11.944}, "sites": [["Bi", "4e", 0.25, 0.25, 0.1188], ["Al", "4c", 0.25, 0.75, 0.75], ["Al", "4d", 0.25, 0.75, 0], ["S", "16k", 0.0895, 0.5944, 0.6251]], "relaxed_in": "r²SCAN", "starting_structure": "a calculated one from the Materials Project"}, "ground_state": {"method": "r²SCAN", "program": "dft", "energy_above_hull_meV_per_atom": 0, "magnetic_order": "none"}, "notes_on_the_results": {"notes": ["The bands have a gap of 2.01 eV, against a gap of 2.97 eV without spin–orbit coupling.", "Within 0.3 eV of their bottom, the conduction bands have minima at Γ (one valley).", "The sums count the calculated bands' states within 1.2 eV of the band edges, with BoltzTraP2's limit on the Fermi function's argument (fd._FD_XMAX) set to 60. For the second set, our script finds the mean squared velocity at each energy in bins of 0.005 meV, on up to eight randomly shifted k-meshes.", "BoltzTraP2 interpolated the bands from 243 k-points that symmetry leaves distinct, and misses further points near the edges by about 1 meV. The crystal's lattice planes lie up to 11.9 Å apart, so each k-point near a band edge was put on a line of 16 across the zone, at right angles to those planes. As a check, the sums were repeated with lines of half as many, and with a Fourier series that is smoother from one line to the next, each time with other random shifts. That changes the given tables of Seebeck coefficients and conductivities by 1% or less, with a coefficient's size taken as at least 86 μV/K and at most 500.", "The undoped values hang on the gap, and the coefficient above all on the assumption that electrons and holes have the same relaxation time. At 900 K they hold only for a perfect crystal, since a real one's defects can outnumber so few carriers. At 300 and 600 K so few carriers cross the gap that they aren't given."]}, "run_times": {"this_property": ["r²SCAN+SOC single point with band energies, 3 runs (28 atoms, 18 k-points): from 27 s (bands at 15 k-points) to 63 s (bands at 60 k-points) on 16 vCPUs (AMD EPYC), summing to 2.0 min.", "r²SCAN+SOC single point with band energies (28 atoms, 18 k-points, bands at 190 k-points): 5.5 min on 16 vCPUs (Intel Xeon).", "BoltzTraP2, band interpolation and Boltzmann transport, 3 runs (28 atoms, 22 bands): from 16 s to 20 s (both of those: 243 irreducible k-points) on 4 vCPUs (AMD EPYC), summing to 53 s.", "BoltzTraP2, band interpolation and search for valleys (28 atoms, 22 bands, 59 irreducible k-points): 3 s on 4 vCPUs (AMD EPYC).", "Together these used 2.0 vCPU-hours."]}}